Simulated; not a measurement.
{"material": "bilayer ZrFeCl₆", "family": "bilayers of layered halides, oxides and other crystals", "design": {"layer": "ZrFeCl6"}, "method": "The DFT code. r²SCAN+rVV10 with PAW at 500 eV (700 eV for the lattice) and 0.1 eV of Gaussian smearing, on two layers in about 14 Å or more of vacuum. The lattice and atoms are relaxed, and again with the layers pressed up to 1.2 Å closer, and the lower minimum is kept. Then one layer is moved in steps of 0.1 to 0.25 Å, and the planes of atoms are nudged. Band gaps are found on a k-mesh, where any spin–orbit shift is r²SCAN's, and any shift to HSE06 is interpolated from a mesh that may be coarser.", "check_against_measurements": {"summary": "The gap was compared with those of 43 bulk crystals (Crystallography Open Database), 36 of them with halogens outermost. On the 40 that gave a value it was 0.02 Å too wide on average, and 0.11 Å off in a change between two of them, against 1.0 Å for predicting none. Only three had gaps under 2 Å, which came out about 0.16 Å too narrow, and without them the error is 0.09 Å against 0.46. All but one had at most 8 atoms in a layer's cell, as only half of the list does. The comparison leaves out hydroxides, which are unchecked, and five layers with pnictogens outermost that had been compared earlier, one of which was 1.1 Å wider than its bulk crystal. The stiffnesses were compared with 13 crystals' each, nearly all from a bulk crystal's elastic constants or vibrations, which needn't be a bilayer's. A change in the shear stiffness was off by a factor of 2.3, against 2.7 for predicting none, and one in the normal stiffness by a factor of 2.6, which is no better than predicting none. Without that same pnictogen the factors are 1.5 and 1.9. The work of separation is unchecked.", "properties": {"gap between the layers": {"bar": "met", "least_change_taken_as_resolved": "0.35 Å"}}, "failed": {"normal stiffness": "an error in a change of 0.96 in the logarithm, against a bar of 0.25 and 0.88 for predicting no change"}}, "no_result": "The stack is not at a minimum: its energy falls as some of its planes move.", "run_times": ["r²SCAN+rVV10 single points, 56 runs (8 to 16 atoms): 14 to 3,860 s each on 16 vCPUs (AMD EPYC, Intel Xeon).", "a step, with no result: 111 s on 16 vCPUs (AMD EPYC).", "r²SCAN+rVV10 relaxation of the lattice in the DFT code, 2 runs (16 atoms): 326 to 1,185 s each on 16 vCPUs (AMD EPYC, Intel Xeon).", "r²SCAN+rVV10 relaxation, 3 runs (8 to 16 atoms): 34 to 108 s each on 16 vCPUs (AMD EPYC)."]}